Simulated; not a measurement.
{"formula": "Ca3Si8P14", "space_group": "P2_1/c", "property": "point defect", "of": {"defect": "Se on P's site", "site": ["P", "4e", 0.4088, 0.1031, 0.2876]}, "method": {"name": "r²SCAN supercell at one k-point, searched from several starting structures in PBEsol, corrected for its size, and set against HSE06's band edges", "program": "VASP 6.6.1, with our DFT code for the band edges and the permittivity, and pydefect 0.10.1 for the correction", "known_error": "Twenty donors' levels were 0.15 eV from measured ones on average, but the seven deeper than 0.1 eV were 0.4 off and the worst 1.4; formation energies were 0.5 eV off for Schottky and Frenkel pairs, nearly all in halides, and a like calculation of neutral oxygen vacancies was 0.8 eV off."}, "notes": ["Charges from +1 to −1 were calculated, in a supercell of 100 atoms whose images lie 12.5 Å apart. There, at one mean-value k-point, away from Γ, VASP relaxed eleven defect structures with PBEsol, and then, with r²SCAN, the best at each charge that the defect held. A relaxation stops, often at its first step in the second functional, once it is predicted to gain under 4 meV more in the first or 8 meV in the second, and that gain is counted. One that runs out of steps may have up to 50 meV left. The size correction (after Kumagai and Oba) uses a static permittivity of 13.0 to 14.6 by axis. Of three sites it is on the one that is lowest at a charge of +1, by 0.70 and 0.77 eV in PBEsol. Its other charges were started only there, and on another site its levels may differ. Of the seven sites that P has, only three were calculated.", "The remaining notes are on the crystal's structure and ground state.", "The gap in r²SCAN is typically 20 to 30% too narrow, by our tests."], "caution": "Some of these results are doubtful; see the notes after them.", "values": {"host_band_gap_eV": 1.53, "stable_charges": [1, 0, -1], "transition_levels": [{"charges": "+1/0", "above_valence_band_eV": 1.04, "below_conduction_band_eV": 0.49}, {"charges": "0/-1", "above_valence_band_eV": 1.14, "below_conduction_band_eV": 0.39}], "formation_energy_with_fermi_level_at_valence_band_top_eV": {"+1": 0.89, "0": 1.93, "-1": 3.07}, "formation_energy_with_fermi_level_in_mid_gap_eV": 1.65, "growth_for_these_energies": {"favours_the_defect": "most", "chemical_potentials_from_elements_at_0_K_eV": {"Se": -1.76, "P": -0.11}, "in_equilibrium_with": ["solid SiP from the Materials Project", "solid SiP₂ from the Materials Project", "solid CaSe from the Materials Project"]}, "unpaired_electrons": {"+1": 0, "0": 1, "-1": 0}, "capture_of_a_carrier": {"charge_before": 0, "captures": "hole", "zero_phonon_line_eV": 1.04, "relaxation_energy_eV": 0.61, "mean_phonon_energy_meV": 25, "huang_rhys_factor": 24.9, "classical_barrier_to_nonradiative_capture_eV": 0.07, "emission_peak_if_radiative_eV": null, "emission_width_at_300_K_eV": null}}, "structure": {"cell": {"a": 12.176, "b": 13.566, "c": 6.248, "beta": 90.85}, "sites": [["Ca", "2a", 0, 0, 0], ["Ca", "4e", 0.3322, 0.1542, 0.8254], ["Si", "4e", 0.0834, 0.1872, 0.4632], ["Si", "4e", 0.111, 0.6859, 0.0417], ["Si", "4e", 0.3476, 0.5467, 0.8833], ["Si", "4e", 0.3499, 0.6879, 0.3829], ["P", "4e", 0.141, 0.0537, 0.6422], ["P", "4e", 0.1458, 0.1786, 0.129], ["P", "4e", 0.1628, 0.5471, 0.8732], ["P", "4e", 0.167, 0.6736, 0.3871], ["P", "4e", 0.4088, 0.1031, 0.2876], ["P", "4e", 0.4174, 0.5535, 0.2241], ["P", "4e", 0.4244, 0.6795, 0.7165]], "relaxed_in": "r²SCAN", "starting_structure": "a calculated one from the Materials Project"}, "ground_state": {"method": "r²SCAN", "program": "our DFT code", "energy_above_hull_meV_per_atom": 0, "magnetic_order": "none"}, "notes_on_the_results": {"notes": ["Aligned by the mean electrostatic potential, HSE06's valence-band top lies 0.27 eV below r²SCAN's, and its conduction-band bottom 0.12 eV above r²SCAN's, whose gap is 1.13 eV with the supercell's settings. Unless it is said below, a deep level stays put while those edges move, so its depth changes by that edge's shift.", "At a charge of +1, it has 1 P at 2.33 Å and 1 Si at 2.37 Å, where P had 1 P at 2.22 Å and 1 Si at 2.25 Å. At a charge of 0, with one unpaired electron and 79% of the atoms' spin on one P and one Se, it has 1 Si at 2.29 Å and 1 P at 2.77 Å, where P had 1 P at 2.22 Å and 1 Si at 2.25 Å, and lies 0.3 Å off the site. At a charge of −1, it has 1 Si at 2.27 Å, where P had 1 P at 2.22 Å and 1 Si at 2.25 Å (of which 1 P is now 3.17 Å away), and lies 0.6 Å off the site.", "At a charge of 0 the defect can capture a hole from the valence-band top, which frees 1.04 eV. The atoms then move, by 3.5 amu^½ Å in mass-weighted distance, and give 0.61 eV to phonons, so the emission peaks at 0.43 eV. Of that relaxation, 0.04 eV is the correction for the cell's size, mostly for the ions' polarisation beyond it. The motion and its forces are only those within the cell. By the forces that set off that motion, the phonons' mean energy is 25 meV, and so the Huang–Rhys factor is 25. That makes the band 0.29 eV wide at half its height in the cold, and 0.44 eV at 300 K. The two states' parabolas cross 0.07 eV up, which is the classical barrier to capture without light. Any error in HSE06's gap passes into these energies. Stiff modes rule the phonons' mean energy, so the Huang–Rhys factor is a lower bound. By these energies so much of what the capture frees goes to phonons that it would hardly give light, so its peak and width are only for information. In our tests in GaN, this method's emission peaks were 0.15 to 0.9 eV too low.", "The charge 0 is stable by only 0.05 eV, which is within this method's error, so it may not be stable at all. Only the nearest neighbours are listed, so longer bonds may be left out."]}, "run_times": {"this_property": ["Our DFT code, r²SCAN single point (50 atoms, 12 k-points): 9 s on 16 vCPUs (AMD EPYC).", "Our DFT code, HSE06 single point with band energies (50 atoms, 6 k-points, bands at 4 k-points): 3.7 min on 32 vCPUs (AMD EPYC).", "Our DFT code, r²SCAN single point with band energies (50 atoms, 45 k-points, bands at 4 k-points): 20 s on 16 vCPUs (AMD EPYC).", "Our DFT code, r²SCAN DFPT Γ-point phonons, permittivity and Born charges with their ground state (50 atoms, 20 k-points, further k-points of its own for the field's response): 7.1 min on 16 vCPUs (AMD EPYC).", "pydefect, finite-size charge corrections, 12 runs: 2 to 3 s each on 4 vCPUs, summing to 25 s.", "Its runs, timed or not, include those on the perfect crystal, and any on an element, but not those behind its hull of competing phases."]}}